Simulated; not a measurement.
{"formula": "Ca2Mg5Si8O22(OH)2", "space_group": "C2/m", "property": "relaxed structure and ground state", "method": {"name": "r²SCAN", "program": "dft", "in_general": "The crystal is relaxed with density functional theory in a plane-wave PAW code, using r²SCAN, a meta-GGA functional, with spin. DFT starts from a learned potential's guess (PET-MAD or PET-OMat) where that lies near the starting structure, and from the starting structure too where the guess goes far. A few collinear magnetic orders are tried wherever a moment survives, and the relaxation keeps the starting symmetry unless such an order lowers it. All this is at 0 K, for perfectly ordered crystals, without zero-point energy, spin–orbit coupling, a Hubbard U or long-range dispersion forces."}, "structure": {"cell": {"a": 9.849, "b": 18.033, "c": 5.28, "beta": 104.69}, "sites": [["Ca", "4g", 0, 0.2779, 0], ["Mg", "2c", 0, 0, 0.5], ["Mg", "4g", 0, 0.0878, 0], ["Mg", "4h", 0, 0.1764, 0.5], ["H", "4i", 0.2108, 0, 0.2658], ["Si", "8j", 0.212, 0.3285, 0.6962], ["Si", "8j", 0.2203, 0.4158, 0.2039], ["O", "4i", 0.1101, 0, 0.2154], ["O", "4i", 0.3368, 0, 0.7901], ["O", "8j", 0.1114, 0.0861, 0.7175], ["O", "8j", 0.1184, 0.1715, 0.2239], ["O", "8j", 0.1345, 0.2517, 0.7083], ["O", "8j", 0.154, 0.3653, 0.4004], ["O", "8j", 0.1566, 0.3815, 0.9109]], "relaxed_in": "r²SCAN", "starting_structure": "a measured one from the Crystallography Open Database", "before_relaxation": {"space_group": "C2/m", "cell": {"a": 9.836, "b": 18.045, "c": 5.275, "beta": 104.75}, "sites": [["Ca", "4g", 0, 0.278, 0], ["Mg", "2c", 0, 0, 0.5], ["Mg", "4g", 0, 0.0878, 0], ["Mg", "4h", 0, 0.1765, 0.5], ["H", "4i", 0.196, 0, 0.264], ["Si", "8j", 0.2116, 0.3289, 0.6953], ["Si", "8j", 0.2194, 0.4161, 0.2028], ["O", "4i", 0.1085, 0, 0.2155], ["O", "4i", 0.3377, 0, 0.7928], ["O", "8j", 0.1119, 0.0857, 0.718], ["O", "8j", 0.1187, 0.1709, 0.2244], ["O", "8j", 0.1351, 0.2519, 0.7069], ["O", "8j", 0.1534, 0.3656, 0.3995], ["O", "8j", 0.156, 0.3812, 0.9109]]}}, "values": {"volume_Å3_per_atom": 11.06, "density_g_per_cm3": 2.97, "formation_energy_eV_per_atom": -2.995, "cohesive_energy_eV_per_atom": 5.99, "band_gap_eV": 5.79, "least_direct_gap_eV": 5.79, "magnetic_order": "none"}, "measured": ["Measured at an unlisted temperature: a = 9.836 Å, b = 18.045 Å, c = 5.275 Å and β = 104.75° (Merli et al., American Mineralogist 85, 532, 2000; COD 9002334). The relaxed volume is 0.2% larger. In the measured cell, the relaxed fractional coordinates put every atom but H within 0.02 Å of its measured place, and every H within 0.15 Å. A measured place of H is often rough, above all where it was found with X-rays, which hardly see H and put it too near the atom that it is bonded to."], "notes_on_the_results": {"notes": ["Relaxed Ca₂Mg₅Si₈O₂₂(OH)₂: space group C2/m, 41 atoms in the primitive cell, 11.06 Å³ per atom, 2.97 g/cm³", "Neighbours: Ca has 8 O at 2.32 to 2.76 Å. Mg1, Mg2 and Mg3 have 6 O at 2.02 to 2.13 Å [MgO₆ octahedron, angles 80 to 97°]. H has 1 O at 0.96 Å, and faces 1 O at 2.73 Å (O–H···O 117°, beyond van der Waals contact). Si1 and Si2 have 4 O at 1.59 to 1.68 Å [SiO₄ tetrahedron, angles 103 to 118°]. O1 has 1 H at 0.96 Å and 3 Mg (1 at 2.06 and 2 at 2.09 Å). O2 has 2 Si at 1.62 Å (139° apart). O3 has 1 Si at 1.60 Å and 3 Mg (1 at 2.06, 1 at 2.07 and 1 at 2.13 Å). O4 has 1 Si at 1.62 Å, 2 Mg at 2.08 and 2.09 Å and 1 Ca at 2.40 Å. O5 has 1 Si at 1.59 Å, 1 Mg at 2.02 Å and 1 Ca at 2.32 Å. O6 and O7 have 2 Si at 1.64 to 1.68 Å (136 to 138° apart) and 1 Ca at 2.54 to 2.76 Å. The shortest Si–Si distance is 3.04 Å, Ca–Si 3.08 Å, Mg–Mg 3.08 Å, Mg–Si 3.19 Å and Ca–Mg 3.21 Å.", "Formation energy: −2.995 eV per atom, from fcc Ca (space group Fm-3m), hcp Mg (space group P6_3/mmc), H₂ molecules, Si (space group Fd-3m) and O₂ molecules.", "Magnetism: no moments survive from a start with parallel spins.", "Band gap (r²SCAN): 5.79 eV, direct, at Γ. The valence bands are as high at the zone-boundary point k = (0, 1, 0), to within 0.01 eV. Here k is in the reciprocal axes of the conventional cell."]}, "run_times": {"this_calculation": ["The learned potential PET-MAD, first guess at the structure, which DFT may not use (41 atoms): 13 s on 4 vCPUs (AMD EPYC).", "r²SCAN single point, 2 runs (41 atoms): 13 s (24 k-points, spin-polarised) and 18 s (105 k-points) on 16 vCPUs (Intel Xeon).", "r²SCAN relaxation (41 atoms, 24 k-points, 5 steps): 13 s on 16 vCPUs (Intel Xeon).", "r²SCAN single point with band energies, 2 runs (41 atoms, 24 k-points): 9 s (bands at 19 k-points) and 16 s (bands at 81 k-points) on 16 vCPUs (AMD EPYC).", "Together these used 19 vCPU-minutes."]}}